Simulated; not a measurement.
{"formula": "ZnSnO3", "space_group": "R-3", "property": "point defect", "of": {"defect": "Al on Zn's site"}, "method": {"name": "HSE06 supercell at one k-point, with the atoms held where r²SCAN left them after a search in PBEsol, and corrected for its size", "program": "VASP 6.6.1, with our DFT code for the band gap and the permittivities, and pydefect 0.10.1 for the correction", "known_error": "Twenty donors' levels were 0.13 eV from measured ones on average, but the eight deeper than 0.1 eV were 0.3 off and the worst 1.2."}, "notes": ["Charges from +1 to −1 were calculated, in a supercell of 80 atoms whose images lie 10.6 Å apart. There, at one mean-value k-point, away from Γ, VASP relaxed ten defect structures with PBEsol, and then, with r²SCAN, the best at each charge that the defect held. A relaxation stops, often at its first step in the second functional, once it is predicted to gain under 4 meV more in the first or 8 meV in the second, and that gain is counted. One that runs out of steps may have up to 50 meV left. The size correction (after Kumagai and Oba) uses a static permittivity of 11.8 to 17.7 by axis.", "Only the nearest neighbours are listed, so longer bonds may be left out.", "The remaining notes are on the crystal's structure and ground state.", "A real form can lie above another if it is made at high pressure or temperature. DFT can also misrank two forms, as r²SCAN puts rutile above anatase, and hcp Co above bcc.", "The gap of an oxide of Zn, Cd, In or tetravalent Sn in r²SCAN is often half the real one."], "caution": "Some of these results are doubtful; see the notes after them.", "structure": {"cell": {"a": 5.3, "c": 14.058}, "sites": [["Zn", "6c", 0, 0, 0.1351], ["Sn", "6c", 0, 0, 0.3503], ["O", "18f", 0.0074, 0.3061, 0.2519]], "relaxed_in": "r²SCAN", "starting_structure": "a calculated one from the Materials Project"}, "values": {"host_band_gap_eV": 3.35, "stable_charges": [1, 0], "transition_levels": [{"charges": "+1/0", "above_valence_band_eV": 3.34, "below_conduction_band_eV": 0.02, "kind": "shallow donor"}]}, "ground_state": {"method": "r²SCAN", "program": "our DFT code", "energy_above_hull_meV_per_atom": 55, "magnetic_order": "none"}, "notes_on_the_results": {"notes": ["VASP then ran HSE06 on two of the defect's structures and on the perfect cell, with the atoms held. Those are the states that were stable in r²SCAN or might become so, and the hybrid hasn't tested any other charge. The valence-band top is the perfect cell's highest level, moved by r²SCAN's step from its k-point to the true top, and the gap of 3.4 eV is HSE06's by our DFT code. These values leave out spin–orbit coupling, which hardly changes the ground state's gap.", "As the Fermi level rises through the gap, the defect's charge goes from +1 to 0. (+1/0) is shallow: no deeper state of its electron was found, and a hydrogen-like model with a calculated band mass of 0.23 free-electron masses binds it by roughly 0.017 eV. No negative state was found to be stable in the gap.", "Counting from the valence-band top, the study from r²SCAN's energies, in the same gap, has (+1/0) shallow, about 0.017 eV from the conduction-band bottom by a hydrogen-like model.", "At a charge of +1, it has 6 O at 1.92 to 2.07 Å, where Zn had 6 O at 2.03 to 2.29 Å.", "In HSE06 some of the charge is in a band at a charge of 0, so that state is left out.", "At a charge of −1 the extra electrons spread widely from each of the search's usual starting structures that settled in PBEsol, whose conduction band lies too low. So four distorted starting structures were relaxed again at a k-point where that band lies 0.84 eV higher. None gave a settled structure with those electrons localised in the gap. A DX centre isn't ruled out.", "These further numbers aren't settled. A state at a charge of 0 isn't counted, since some of the charge is in a band. If it is counted, then by HSE06's own states, at +1 and 0, (+1/0) lies 0.77 eV inside the conduction band. The energy of so spread an electron depends on the cell. At its one k-point, the perfect crystal's lowest empty level lies 1.10 eV above the conduction-band bottom, and the electron gains up to 0.14 eV by exchange with itself.", "A shallow level's depth isn't the hybrid's own, since the model takes its mass and permittivity from the study in r²SCAN. HSE06 often makes so wide a gap too narrow, by a few tenths of an eV or, in the widest, by over 2 eV, so levels may lie further from one edge or both than is given, and one just inside the true gap may be missed.", "The remaining notes are on the crystal's structure and ground state.", "Another structure of this formula, one from the Materials Project in space group R3c, lies 23 meV per atom below the crystal."]}, "run_times": {"this_property": ["Our DFT code, r²SCAN single point (10 atoms, 98 k-points): 5 s on 4 vCPUs (AMD EPYC).", "Our DFT code, HSE06 single point with band energies (10 atoms, 98 k-points, bands at 1 k-point): 27 s on 16 vCPUs (AMD EPYC).", "Our DFT code, r²SCAN single point with band energies (10 atoms, 196 k-points, bands at 4 k-points): 8 s on 4 vCPUs (AMD EPYC).", "Our DFT code, r²SCAN DFPT Γ-point phonons, permittivity and Born charges with their ground state (10 atoms, 5×5×5 k-mesh, further k-points of its own for the field's response): 19 s on 16 vCPUs (AMD EPYC).", "pydefect, finite-size charge corrections, 11 runs: 2 to 4 s each on 4 vCPUs, summing to 25 s.", "Its runs, timed or not, include those on the perfect crystal, and the semilocal search for the defect's structures."]}}